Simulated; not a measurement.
{"formula": "YNbO4", "space_group": "C2/c", "property": "point defect", "of": {"defect": "interstitial Nb"}, "method": {"name": "r²SCAN supercell at one k-point, searched from several starting structures in PBEsol, relaxed in VASP, given its energies by single points in our DFT code, corrected for its size, and set against HSE06's band edges", "program": "VASP 6.6.1 for the supercells' structures, with our DFT code for their energies, our DFT code for the band edges and the permittivity, and pydefect 0.10.1 for the correction", "known_error": "This sort of defect wasn't checked systematically, but donors' levels deeper than 0.1 eV were 0.4 eV from measured ones on average, and anion vacancies' 0.6 eV; formation energies were 0.5 eV off for Schottky and Frenkel pairs, nearly all in halides, and a like calculation of neutral oxygen vacancies was 0.8 eV off. All those tests but the oxygen vacancies' had VASP's energies for the supercells, and not our DFT code's. The cells weren't relaxed again in our DFT code, which would usually change the energies only slightly. A capture's relaxation and emission peak are more sensitive to that."}, "notes": ["Charges from +5 to −1 were calculated, in a supercell of 60 atoms whose images lie 9.8 Å apart. There, at one mean-value k-point, away from Γ, VASP relaxed 13 defect structures with PBEsol, and then, with r²SCAN, the best at each charge that the defect held. A relaxation stops, often at its first step in the second functional, once it is predicted to gain under 4 meV more in the first or 8 meV in the second, and that gain is counted. One that runs out of steps may have up to 50 meV left. The size correction (after Kumagai and Oba) uses a static permittivity of 13 to 30 by axis.", "The remaining notes are on the crystal's structure and ground state.", "In a wide-gap oxide of Ti, V, Nb, Ta, Mo or W, the gap in r²SCAN is typically 0 to 15% below the measured edge of absorption, by our tests."], "caution": "Some of these results are doubtful; see the notes after them.", "structure": {"cell": {"a": 7.084, "b": 10.985, "c": 5.093, "beta": 131.81}, "sites": [["Y", "4e", 0, 0.1285, 0.25], ["Nb", "4e", 0, 0.6081, 0.25], ["O", "8f", 0.1604, 0.2896, 0.6617], ["O", "8f", 0.2469, 0.4675, 0.2017]], "relaxed_in": "r²SCAN", "starting_structure": "a measured one from the Crystallography Open Database"}, "values": {"host_band_gap_eV": 5.24, "stable_charges": [5, 4, 3, 2, 1, 0, -1], "transition_levels": [{"charges": "+5/+4", "above_valence_band_eV": 2.61, "below_conduction_band_eV": 2.63}, {"charges": "+4/+3", "above_valence_band_eV": 2.65, "below_conduction_band_eV": 2.59}, {"charges": "+3/+2", "above_valence_band_eV": 2.97, "below_conduction_band_eV": 2.27}, {"charges": "+2/+1", "above_valence_band_eV": 3.53, "below_conduction_band_eV": 1.71}, {"charges": "+1/0", "above_valence_band_eV": 3.77, "below_conduction_band_eV": 1.47}, {"charges": "0/-1", "above_valence_band_eV": 4.39, "below_conduction_band_eV": 0.84}], "formation_energy_with_fermi_level_at_valence_band_top_eV": {"+5": -12.24, "+4": -9.63, "+3": -6.98, "+2": -4.01, "+1": -0.48, "0": 3.29, "-1": 7.68}, "formation_energy_with_fermi_level_in_mid_gap_eV": 0.85, "growth_for_these_energies": {"favours_the_defect": "most", "chemical_potentials_from_elements_at_0_K_eV": {"Nb": -0.21}, "in_equilibrium_with": ["solid Y₁₁Nb₃O₂₄ (structure by analogy)", "solid YNb₃O₆ from our own calculations"]}, "opposite_growth": {"chemical_potentials_from_elements_at_0_K_eV": {"Nb": -8.34}, "in_equilibrium_with": ["O₂ gas at 1000 K and 1 bar", "solid Y₁₁Nb₃O₂₄ (structure by analogy)"], "adds_to_formation_energy_eV": 8.12}, "unpaired_electrons": {"+5": 0, "+4": 1, "+3": 0, "+2": 1, "+1": 0, "0": 1, "-1": 0}, "capture_of_a_carrier": {"charge_before": 5, "captures": "electron", "zero_phonon_line_eV": 2.63, "relaxation_energy_eV": 0.76, "mean_phonon_energy_meV": 61, "huang_rhys_factor": 12.4, "classical_barrier_to_nonradiative_capture_eV": 1.15, "emission_peak_if_radiative_eV": 1.87, "emission_width_at_300_K_eV": 0.56}}, "ground_state": {"method": "r²SCAN", "program": "our DFT code", "energy_above_hull_meV_per_atom": 0, "magnetic_order": "none"}, "notes_on_the_results": {"notes": ["Aligned by the mean electrostatic potential, HSE06's valence-band top lies 0.71 eV below r²SCAN's, and its conduction-band bottom 0.43 eV above r²SCAN's, whose gap is 4.10 eV with the supercell's settings. Unless it is said below, a deep level stays put while those edges move, so its depth changes by that edge's shift.", "The formation energies and levels are from single points in our DFT code with r²SCAN, at the same k-point, on the structures that VASP relaxed: the perfect cell's and the defect's at charges of +5, +4, +3, +2, +1, 0 and −1. The elements' energies are our DFT code's too, as the chemical potentials are. The structures, the spins, the orbitals that decide which states count and the relaxation that follows a capture are VASP's. So are r²SCAN's own gap and band edges above, and the energy by which the perfect crystal traps a carrier, which therefore compares only roughly with the energies here.", "At a charge of +3, it has 6 O at 1.97 to 2.30 Å. At a charge of +2, with one unpaired electron and 80% of the atoms' spin on two Nb, it has 6 O at 2.02 to 2.19 Å. At a charge of +4, with one unpaired electron and 58% of the atoms' spin on one Nb, it has 6 O at 1.96 to 2.16 Å. At a charge of +1, it has 6 O at 2.12 to 2.19 Å. At a charge of +5, it has 6 O at 1.95 to 2.03 Å.", "From its element at 0 K, whatever else that would form, it costs 0.21 eV less.", "At a charge of +5 the defect can capture an electron from the conduction-band bottom, which frees 2.63 eV. The atoms then move, and give 0.76 eV to phonons, so the emission peaks at 1.87 eV. Of that relaxation, 0.27 eV is the correction for the cell's size, mostly for the ions' polarisation beyond it. The motion and its forces are only those within the cell. By the forces that set off that motion, the phonons' mean energy is 61 meV, and so the Huang–Rhys factor is 12. That makes the band 0.51 eV wide at half its height in the cold, and 0.56 eV at 300 K. The two states' parabolas cross 1.1 eV up, which is the classical barrier to capture without light. Any error in HSE06's gap passes into these energies. Stiff modes rule the phonons' mean energy, so the Huang–Rhys factor is a lower bound. The electron is taken from its band's edge, though by this method it first traps itself in this crystal, by 0.65 eV, which would lower the zero-phonon line by as much. In our tests in GaN, this method's emission peaks were 0.15 to 0.9 eV too low.", "Where Nb has a partly filled d or f shell, its levels are less sure, since r²SCAN misplaces such a shell. At a charge of +5 the correction for the cell's size is 3.8 eV. It takes the charge as a point, and hasn't been tested here at so high a charge, so what rests on that state is less sure than usual.", "O₂ is taken as no richer than at 1000 K and 1 bar, and all else is at 0 K. With the Fermi level less than 2.45 eV above the valence-band top its energy is below zero, so it would form until it had pushed the Fermi level back.", "The size correction reaches 3.8 eV, so the energy at a charge of +5, +4 and +3 is less sure. The charge +4 is stable by only 0.02 eV, which is within this method's error, so it may not be stable at all. Its structure at a charge of 0 and −1 isn't described here, and may differ by bonds that are broken or made. Each charge's spin was chosen in PBEsol, at a k-point that splits degenerate levels, so a higher one may be the true one. Only its likeliest places were calculated, so a lower one may have been missed. Only the nearest neighbours are listed, so longer bonds may be left out. In such a compound of Nb, HSE06's gap may be too wide as well as too narrow, and the levels' depths err with it. The edges' error also passes into the formation energies of charged states, and of those with a shallow or localised carrier."]}, "run_times": {"this_property": ["Our DFT code, r²SCAN single point, 9 runs: from 4 s (12 atoms, 75 k-points) to 2.3 min (61 atoms, 1 k-point, spin-polarised) on 4 vCPUs (Intel Xeon), summing to 11 min.", "Our DFT code, HSE06 single point with band energies (12 atoms, 45 k-points, bands at 6 k-points): 35 s on 16 vCPUs (Intel Xeon).", "Our DFT code, r²SCAN single point with band energies (12 atoms, 128 k-points, bands at 4 k-points): 9 s on 4 vCPUs (Intel Xeon).", "Our DFT code, r²SCAN DFPT Γ-point phonons, permittivity and Born charges with their ground state (12 atoms, 75 k-points): 2.4 min on 16 vCPUs (Intel Xeon).", "pydefect, finite-size charge corrections, 22 runs: 2 to 3 s each on 4 vCPUs, summing to 46 s.", "Its runs, timed or not, include those on the perfect crystal, and any on an element, but not those behind its hull of competing phases."]}}